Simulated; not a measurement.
{"material": "amorphous SiO₂/largely crystalline HfO₂ with an oxide layer of 50% Be and 50% Ce", "family": "dipole layers between amorphous silica and largely crystalline hafnia", "design": {"dopant": "Be", "codopant": "Ce", "share": 50}, "added_cations_1e14_per_cm2": {"Be": 3.63, "Ce": 3.63}, "method": "Learned potentials made this structure. NEP89 quenched the two films, and PET-MAD relaxed them, and then, with every mass set to 25 u, melted the middle of the stack at 5000 K, held it at 3200 K for 4.5 ps, cooled it to 1400 K in 9 ps and then to 100 K, and relaxed it. r²SCAN at 500 eV (PAW, Γ point, dipole correction) then relaxed it for up to 12 steps, towards 0.12 eV/Å. Atoms tagged 0 stayed where the potentials put them, and those tagged 2 moved as one body. The undoped stacks' and crystalline oxides' values were calculated beforehand in the DFT code, with the same PAW files. A threshold shift is the vacuum step of a blank, which is the same stack with a layer of HfO₂, less this stack's.", "check_against_measurements": "This method missed its check: for six elements, differences between mean shifts were 0.32 V off, where 0.25 was allowed and predicting no change gives 0.44. That supports a large change's direction, and not its size. The other quantities are unchecked. No measured shift was compared for Be. No measured shift was compared for Ce.", "limits": "There is no silicon channel, gate metal or fixed charge, and the layer was put at the interface by hand. The potentials have no explicit long-range electrostatics. PET-MAD's energies favour large dipoles more than r²SCAN's do, so it probably exaggerates differences between layers. The slab's free faces can set its gap. The melt's height is fixed by an assumed volume for each oxide, which the added thickness mostly repeats.", "note": "This is one small glass. Its step scatters from glass to glass by 0.6 to 1.2 V, depending on the layer, so only the mean of many is a prediction. A state's shares are as the DFT code divides it among the atoms, and another division would give other shares.", "zero_of_the_shifts": "The blank only adds HfO₂ to HfO₂, which should shift nothing, yet its vacuum step lies 0.26 ± 0.05 V from that of the stack with no layer, for an unknown cause. So the zero of these shifts is unsure by about that much, and those from the blank were mostly more negative than the measured ones.", "threshold_shift_of_all_cells_V": {"mean": -0.338, "standard_error": 0.061, "cells": 125, "mean_from_the_stack_with_no_layer": -0.088}, "r2SCAN": {"vacuum_step_hafnia_less_silica_eV": -0.987, "slab_gap_eV": 1.236, "highest_filled_state_shares": {"Si": 0.0, "O": 0.95, "Hf": 0.05, "Be": 0.0, "Ce": 0.0}, "lowest_empty_state_shares": {"Si": 0.0, "O": 0.04, "Hf": 0.0, "Be": 0.0, "Ce": 0.96}, "threshold_shift_V": -0.845, "largest_force_left_eV_per_angstrom": 0.069, "dopants": {"Be": {"effective_coordination_number": 3.09, "oxygen_bond_angstrom": 1.56, "share_of_its_oxygens_on_Si": 0.38, "share_of_its_oxygens_on_Hf": 0.85}, "Ce": {"effective_coordination_number": 4.94, "oxygen_bond_angstrom": 2.231, "share_of_its_oxygens_on_Si": 0.5, "share_of_its_oxygens_on_Hf": 0.55}}, "Si_O_Si_bridges": 41, "oxygens_on_one_Si": 14, "O_O_bonds": 0}, "structure_from_the_learned_potentials": {"cell_angstrom": [10.5, 10.5, 29.0], "elements": "Si O O O O Si O Si O O O O O O O O Si O O O O Si Si O Si Si Si Si O O O O O O O O O Si O O O Si Si O O O Si O Si Si Si Si O O Si O O O O O O O Si Si O O Si Si O Si O O Hf O O O Hf O O Hf O Hf Hf Hf O O O Hf Hf Hf O O O O O O O O O O O Hf O Hf Hf O O O Hf Hf O Hf O Hf O O O O O Hf Hf O O O O O Hf O O O O Hf Hf O Hf O O O O O O O Hf Hf Be O O O O Be O Ce Be Ce O O Be O O O Ce O Ce O", "tags": "11111001100110100000000001110111011111111100100110011011011010110000000121211111112121121212121212212222112111111121222221222111221221112222122211111111111111111111", "positions_angstrom": [[2.908, 8.797, 14.316], [8.277, 3.49, 10.56], [0.608, 5.751, 12.503], [5.27, 6.248, 14.285], [4.136, 0.014, 10.683], [8.188, 0.898, 7.07], [1.486, 5.811, 5.421], [4.446, 0.01, 12.277], [0.018, 3.123, 11.909], [5.612, 6.841, 7.418], [10.018, 4.666, 8.68], [8.575, 1.354, 12.074], [3.205, 5.738, 15.945], [2.063, 1.444, 8.041], [9.166, 9.152, 10.405], [3.98, 1.221, 6.092], [5.26, 0.381, 6.663], [0.76, 6.857, 7.736], [5.217, 0.581, 8.264], [10.128, 4.132, 6.174], [8.543, 2.496, 7.397], [6.962, 6.324, 8.216], [1.515, 7.2, 6.33], [6.756, 0.891, 6.258], [4.861, 9.972, 9.372], [1.608, 6.419, 11.345], [9.431, 2.35, 11.03], [0.545, 10.454, 13.93], [9.312, 0.175, 6.096], [4.695, 3.907, 13.557], [8.736, 6.036, 11.45], [6.639, 4.878, 12.249], [3.102, 7.544, 6.544], [0.06, 9.813, 12.548], [4.068, 1.52, 12.751], [3.361, 9.521, 12.948], [6.336, 9.418, 9.958], [1.575, 2.337, 14.922], [1.285, 10.221, 10.26], [10.264, 1.643, 9.699], [6.773, 5.535, 9.66], [4.467, 2.364, 14.038], [1.259, 4.335, 6.135], [4.125, 8.691, 8.679], [1.582, 5.6, 9.983], [7.865, 5.227, 7.351], [2.407, 1.551, 6.411], [9.271, 4.802, 13.782], [9.513, 6.146, 12.872], [0.943, 5.465, 8.558], [9.067, 4.085, 7.43], [7.848, 9.158, 9.394], [3.059, 6.1, 11.932], [0.387, 9.993, 7.96], [0.187, 9.273, 11.022], [0.711, 7.969, 17.576], [1.448, 0.438, 5.715], [9.771, 0.178, 14.916], [5.723, 5.145, 17.39], [7.754, 7.709, 8.649], [1.32, 1.334, 13.697], [8.077, 10.421, 8.415], [7.615, 4.937, 10.937], [6.02, 4.914, 13.738], [0.643, 8.482, 5.778], [5.111, 9.277, 6.339], [0.287, 9.986, 6.337], [4.492, 8.036, 7.222], [2.027, 2.975, 5.677], [0.948, 0.635, 8.962], [1.867, 4.512, 7.638], [1.529, 9.541, 14.862], [8.445, 9.725, 22.04], [3.527, 7.412, 17.783], [4.564, 9.718, 23.526], [5.972, 3.059, 19.636], [10.165, 7.96, 19.391], [9.349, 0.486, 17.587], [1.015, 1.869, 16.366], [4.81, 7.025, 16.199], [9.35, 7.496, 13.706], [4.675, 7.944, 19.394], [0.611, 0.963, 23.137], [4.778, 1.238, 19.214], [7.33, 0.976, 21.757], [4.511, 2.426, 17.517], [6.161, 7.861, 17.498], [5.862, 0.971, 23.151], [7.416, 6.283, 18.16], [3.202, 6.209, 22.046], [0.763, 9.786, 19.52], [1.756, 9.711, 23.565], [5.983, 6.3, 19.623], [4.565, 6.212, 23.528], [8.656, 8.097, 18.003], [1.757, 6.208, 23.565], [6.896, 1.341, 18.239], [7.01, 6.224, 23.579], [1.76, 2.709, 23.564], [3.176, 2.591, 15.034], [4.615, 4.468, 21.563], [0.613, 7.961, 23.142], [4.611, 0.966, 21.565], [0.612, 4.461, 23.141], [2.208, 2.699, 18.075], [0.649, 2.575, 19.345], [4.568, 2.72, 23.52], [2.83, 0.778, 18.401], [9.974, 0.843, 19.454], [1.773, 6.155, 17.49], [2.944, 4.56, 18.184], [7.416, 9.823, 17.852], [3.489, 6.266, 20.034], [9.94, 4.408, 19.322], [9.858, 0.975, 21.553], [3.423, 2.774, 19.912], [9.862, 7.97, 21.558], [4.615, 7.96, 21.568], [9.815, 9.724, 23.511], [5.861, 4.471, 23.153], [8.448, 6.224, 22.046], [0.888, 3.746, 14.473], [7.333, 7.972, 21.76], [7.011, 2.722, 23.573], [7.007, 9.722, 23.57], [8.614, 9.809, 19.872], [4.604, 4.652, 19.409], [3.345, 9.447, 19.982], [2.084, 0.961, 21.749], [9.816, 6.219, 23.519], [0.505, 6.143, 15.77], [8.446, 2.725, 22.042], [3.201, 9.712, 22.048], [0.662, 6.126, 19.318], [9.502, 4.543, 15.932], [8.714, 6.194, 19.822], [9.859, 4.473, 21.557], [2.088, 7.959, 21.756], [7.332, 4.478, 21.762], [2.084, 4.46, 21.751], [0.468, 4.317, 17.468], [9.818, 2.721, 23.513], [5.864, 7.968, 23.155], [3.2, 2.712, 22.043], [7.28, 2.383, 19.342], [5.959, 10.21, 12.766], [8.672, 2.626, 19.907], [4.113, 8.688, 15.358], [5.776, 1.81, 14.792], [10.458, 3.901, 13.163], [5.683, 9.824, 19.027], [9.808, 7.969, 15.834], [9.758, 1.293, 16.266], [6.414, 3.085, 16.681], [2.252, 7.384, 13.99], [0.941, 7.85, 11.082], [2.248, 10.095, 19.177], [7.409, 9.909, 15.835], [6.915, 4.306, 14.931], [8.86, 2.568, 15.859], [2.757, 5.396, 13.936], [8.395, 4.402, 17.89], [7.596, 0.503, 13.884], [8.433, 6.285, 16.206]]}, "structure_after_r2SCAN": {"cell_angstrom": [10.5, 10.5, 29.0], "elements": "Si O O O O Si O Si O O O O O O O O Si O O O O Si Si O Si Si Si Si O O O O O O O O O Si O O O Si Si O O O Si O Si Si Si Si O O Si O O O O O O O Si Si O O Si Si O Si O O Hf O O O Hf O O Hf O Hf Hf Hf O O O Hf Hf Hf O O O O O O O O O O O Hf O Hf Hf O O O Hf Hf O Hf O Hf O O O O O Hf Hf O O O O O Hf O O O O Hf Hf O Hf O O O O O O O Hf Hf Be O O O O Be O Ce Be Ce O O Be O O O Ce O Ce O", "tags": "11111001100110100000000001110111011111111100100110011011011010110000000121211111112121121212121212212222112111111121222221222111221221112222122211111111111111111111", "positions_angstrom": [[2.961, 8.878, 14.257], [8.288, 3.466, 10.484], [0.691, 5.77, 12.417], [5.49, 6.369, 14.185], [4.119, 0.074, 10.64], [8.188, 0.898, 7.07], [1.486, 5.811, 5.421], [4.465, 0.118, 12.217], [0.069, 3.135, 11.79], [5.612, 6.841, 7.418], [10.018, 4.666, 8.68], [8.651, 1.341, 11.994], [3.365, 5.774, 15.777], [2.063, 1.444, 8.041], [9.164, 9.154, 10.391], [3.98, 1.221, 6.092], [5.26, 0.381, 6.663], [0.76, 6.857, 7.736], [5.217, 0.581, 8.264], [10.128, 4.132, 6.174], [8.543, 2.496, 7.397], [6.962, 6.324, 8.216], [1.515, 7.2, 6.33], [6.756, 0.891, 6.258], [4.861, 9.972, 9.372], [1.676, 6.458, 11.26], [9.462, 2.355, 10.948], [0.608, 10.479, 13.834], [9.312, 0.175, 6.096], [4.787, 4.014, 13.558], [8.83, 6.008, 11.312], [6.739, 4.884, 12.196], [3.102, 7.544, 6.544], [0.112, 9.759, 12.506], [4.148, 1.658, 12.643], [3.368, 9.672, 12.92], [6.33, 9.414, 9.957], [1.652, 2.342, 14.783], [1.297, 10.24, 10.258], [10.26, 1.64, 9.633], [6.768, 5.526, 9.64], [4.557, 2.45, 13.962], [1.259, 4.335, 6.135], [4.125, 8.691, 8.679], [1.644, 5.564, 9.953], [7.865, 5.227, 7.351], [2.407, 1.551, 6.411], [9.353, 4.799, 13.647], [9.58, 6.145, 12.744], [0.943, 5.465, 8.558], [9.067, 4.085, 7.43], [7.841, 9.158, 9.386], [3.137, 6.199, 11.853], [0.387, 9.993, 7.96], [0.194, 9.264, 10.968], [0.867, 7.964, 17.394], [1.448, 0.438, 5.715], [9.824, 0.228, 14.783], [5.848, 5.162, 17.251], [7.754, 7.709, 8.649], [1.402, 1.341, 13.554], [8.077, 10.421, 8.415], [7.67, 4.927, 10.862], [6.148, 4.981, 13.686], [0.643, 8.482, 5.778], [5.111, 9.277, 6.339], [0.287, 9.986, 6.337], [4.492, 8.036, 7.222], [2.027, 2.975, 5.677], [0.948, 0.635, 8.962], [1.867, 4.512, 7.638], [1.572, 9.594, 14.818], [8.602, 9.729, 21.852], [3.661, 7.425, 17.63], [4.721, 9.722, 23.338], [6.127, 3.076, 19.445], [10.316, 7.969, 19.221], [9.463, 0.488, 17.427], [1.091, 1.862, 16.214], [4.948, 7.097, 16.06], [9.394, 7.495, 13.564], [4.817, 7.949, 19.24], [0.767, 0.967, 22.948], [4.921, 1.219, 19.063], [7.487, 0.98, 21.568], [4.659, 2.443, 17.356], [6.322, 7.885, 17.338], [6.019, 0.975, 22.962], [7.564, 6.289, 18.01], [3.359, 6.213, 21.857], [0.919, 9.789, 19.317], [1.912, 9.715, 23.376], [6.137, 6.316, 19.465], [4.721, 6.216, 23.339], [8.816, 8.105, 17.819], [1.914, 6.212, 23.376], [7.022, 1.329, 18.11], [7.167, 6.228, 23.39], [1.916, 2.714, 23.375], [3.244, 2.622, 14.937], [4.771, 4.472, 21.374], [0.77, 7.966, 22.953], [4.768, 0.97, 21.376], [0.768, 4.465, 22.952], [2.376, 2.687, 17.894], [0.802, 2.566, 19.152], [4.724, 2.724, 23.331], [2.996, 0.767, 18.194], [10.136, 0.853, 19.278], [1.922, 6.144, 17.343], [3.091, 4.549, 17.993], [7.557, 9.82, 17.732], [3.626, 6.265, 19.837], [10.086, 4.403, 19.147], [10.014, 0.979, 21.365], [3.57, 2.77, 19.722], [10.019, 7.974, 21.369], [4.772, 7.965, 21.38], [9.972, 9.729, 23.323], [6.018, 4.475, 22.964], [8.605, 6.228, 21.857], [0.972, 3.75, 14.333], [7.49, 7.977, 21.572], [7.167, 2.726, 23.384], [7.164, 9.726, 23.381], [8.768, 9.809, 19.687], [4.751, 4.665, 19.231], [3.494, 9.464, 19.79], [2.241, 0.965, 21.56], [9.973, 6.223, 23.33], [0.661, 6.123, 15.59], [8.603, 2.729, 21.853], [3.357, 9.716, 21.859], [0.806, 6.128, 19.147], [9.614, 4.532, 15.782], [8.868, 6.204, 19.638], [10.016, 4.477, 21.368], [2.245, 7.964, 21.567], [7.489, 4.482, 21.573], [2.241, 4.464, 21.562], [0.598, 4.323, 17.3], [9.975, 2.725, 23.325], [6.02, 7.972, 22.966], [3.357, 2.717, 21.854], [7.422, 2.374, 19.193], [5.973, 10.282, 12.684], [8.821, 2.622, 19.716], [4.183, 8.756, 15.274], [5.859, 1.865, 14.691], [10.549, 3.923, 13.032], [5.847, 9.814, 18.905], [9.973, 7.944, 15.682], [9.839, 1.299, 16.115], [6.561, 3.098, 16.593], [2.328, 7.464, 13.9], [0.947, 7.842, 10.954], [2.401, 10.085, 18.962], [7.47, 9.983, 15.704], [7.058, 4.337, 14.846], [8.948, 2.572, 15.715], [2.79, 5.451, 13.831], [8.515, 4.397, 17.732], [7.638, 0.525, 13.799], [8.595, 6.287, 16.064]]}, "run_times": ["melt and quench of 2 cells with the learned potential PET-MAD, 64 runs (164 atoms): 2,115 to 5,025 s each on 4 vCPUs (AMD EPYC, Intel Xeon).", "r²SCAN relaxation, 128 runs (164 atoms): 393 to 2,494 s each on 16 vCPUs (AMD EPYC, Intel Xeon).", "HSE06 single point, 4 runs (164 atoms): 397 to 763 s each on 16 vCPUs (AMD EPYC)."]}